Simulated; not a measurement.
{"formula": "BaZnMnF6", "space_group": "P312", "property": "lattice thermal conductivity", "of": {"temperature_K": 300}, "method": {"name": "harmonic phonons by finite displacements in r²SCAN+U", "program": "Our DFT code for the forces and phonopy 4.13 for the interpolation, with our own scripts for the force constants and sums", "known_error": "In our tests of r²SCAN, 11 of 136 crystals with a measured structure had an imaginary mode, and in 7 crystals whose lowest mode was at 20i to 73i cm⁻¹, VASP's lay within 9 cm⁻¹ of it."}, "notes": ["The remaining notes are on the crystal's structure and ground state.", "In our tests on five chlorides and bromides, the gap in r²SCAN with a U was up to 1.5 eV too narrow. We have tested no fluoride, whose gap may be several eV too narrow.", "r²SCAN+U can choose the wrong magnetic order, or give one to a crystal that really has none."], "caution": "Some of these results are doubtful; see the notes after them.", "structure": {"cell": {"a": 5.486, "c": 5.552}, "sites": [["Ba", "1a", 0, 0, 0], ["Zn", "1d", "1/3", "2/3", 0.5], ["Mn", "1f", "2/3", "1/3", 0.5], ["F", "6l", 0.0111, 0.3799, 0.293]], "relaxed_in": "r²SCAN+U (U = 1.7 eV on Mn)", "starting_structure": "a calculated one from the Alexandria database"}, "values": {"conductivity_W_per_m_K": null}, "ground_state": {"method": "r²SCAN+U", "program": "our DFT code", "energy_above_hull_meV_per_atom": 29, "magnetic_order": "ferromagnetic", "kind_of_order_is_decided_in_this_method": false}, "notes_on_the_results": {"notes": ["No conductivity was calculated, since the Boltzmann equation needs every phonon to be real.", "There are imaginary modes at 1 of the 4 wavevectors that were calculated. The lowest calculated mode is 28i cm⁻¹ at L. It has 46% of its kinetic energy on Ba and 38% on F, and moves the atoms mostly perpendicular to c. F moves furthest. So the crystal would distort at 0 K, unless zero-point motion prevents it. Heat can make such a structure stable, which harmonic phonons can't show.", "The remaining notes are on the crystal's structure and ground state.", "The magnetic order is undecided, since the lowest states are too close to rank with confidence.", "The gap depends on the order: in r²SCAN+U and on the same k-points, another state, with opposed spins and no net moment, has a gap that is 0.14 eV wider."]}, "run_times": {"this_property": ["Our DFT code, r²SCAN+U single point, 13 runs (9 atoms, 96 k-points, spin-polarised): 17 to 27 s each on 4 vCPUs (AMD EPYC), summing to 5.4 min.", "Our DFT code, r²SCAN+U single point, 34 runs (18 atoms, 48 k-points, spin-polarised): 13 to 20 s each on 16 vCPUs (AMD EPYC), summing to 9.2 min.", "Our DFT code, PBEsol+U single point, 2 runs (9 atoms, spin-polarised): 9 s (81 k-points) and 19 s (7×7×7 k-mesh) on 4 vCPUs (AMD EPYC).", "Our DFT code, PBEsol+U relaxation (9 atoms, 81 k-points, spin-polarised, 5 steps): 14 s on 4 vCPUs (AMD EPYC).", "Our DFT code, PBEsol+U single point with band energies, 3 runs (9 atoms, 7×7×7 k-mesh, spin-polarised): from 20 s (bands at 15 k-points) to 31 s (bands at 67 k-points) on 4 vCPUs (AMD EPYC), summing to 74 s.", "Our DFT code, PBEsol+U DFPT permittivity and Born charges with their ground state (9 atoms, 81 k-points, further k-points of its own for the field's response, spin-polarised): 15 s on 16 vCPUs (AMD EPYC).", "phonopy, phonon spectrum and thermal properties from given force constants (9 atoms): 2 s on 4 vCPUs (Intel Xeon).", "phonopy, phonon density of states from given force constants (9 atoms): 2 s on 4 vCPUs (Intel Xeon).", "Together these used 3.0 vCPU-hours."]}}